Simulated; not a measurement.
{"formula": "La2RhIr3Si4", "space_group": "P-4m2", "property": "plasma frequency and Fermi velocity", "method": {"name": "r²SCAN", "program": "The DFT code and BoltzTraP2 26.3.1", "known_error": "In our tests on 28 metals, its plasma frequencies missed the measured ones by 13% in the median and were mostly too high, most of all in the magnets Fe and FeSn, at 1.7 and 2.6 times the measured."}, "notes": ["BoltzTraP2 interpolated the bands from 126 irreducible k-points. The sums over the Fermi surface are at 300 K, without spin–orbit coupling. The plasma frequency is Drude's, unscreened. All electrons are taken to have one mean free path λ, which isn't calculated. Correlations that make electrons heavier are left out."], "structure": {"cell": {"a": 4.209, "c": 9.936}, "sites": [["La", "2g", 0, 0.5, 0.2562], ["Rh", "1a", 0, 0, 0], ["Ir", "1b", 0.5, 0.5, 0], ["Ir", "2g", 0, 0.5, 0.6264], ["Si", "1c", 0.5, 0.5, 0.5], ["Si", "1d", 0, 0, 0.5], ["Si", "2g", 0, 0.5, 0.8734]], "relaxed_in": "r²SCAN", "starting_structure": "a calculated one from the Alexandria database"}, "values": {"plasma_frequency_eV": 3.81, "rms_fermi_velocity_1e5_m_per_s": 4.28, "resistivity_times_mean_free_path_1e-16_ohm_m2": 15.8, "lowest_plasma_frequency_eV": 2.12, "highest_plasma_frequency_eV": 4.42, "resistivity_times_mean_free_path_along_best_axis_1e-16_ohm_m2": 12.3, "resistivity_times_mean_free_path_along_worst_axis_1e-16_ohm_m2": 36.3}, "ground_state": {"method": "r²SCAN", "program": "dft", "energy_above_hull_meV_per_atom": 21, "magnetic_order": "none"}, "notes_on_the_results": {"notes": ["The plasma frequency is 4.42 eV in the ab plane and 2.12 along c, with a root mean square of 3.81. On their own k-mesh, these sums have 0.53 states per eV and atom at the Fermi level.", "The resistivity times λ is 12.3 × 10⁻¹⁶ Ω m² in the ab plane and 36.3 along c, with a harmonic mean of 15.8.", "The remaining notes are on the crystal's structure and ground state.", "Another structure of this formula, one built by analogy with a form of Nd₂Ru₃RhSi₄, in space group P-4m2 too but with its atoms arranged differently, lies 21 meV per atom below the crystal."]}, "run_times": {"this_property": ["r²SCAN single point with band energies (10 atoms, 256 k-points, bands at 56 k-points): 24 s on 4 vCPUs (AMD EPYC).", "r²SCAN single point with band energies, 2 runs (10 atoms, 256 k-points): 14 s (bands at 126 k-points) and 22 s (bands at 320 k-points) on 16 vCPUs (AMD EPYC).", "BoltzTraP2, band interpolation and Boltzmann transport, 2 runs (10 atoms, 8 bands): 3 s (56 irreducible k-points) and 4 s (126 irreducible k-points) on 4 vCPUs (AMD EPYC).", "Together these used 12 vCPU-minutes."]}}